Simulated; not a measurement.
{"formula": "K3Na2TlF6", "space_group": "C2/m", "property": "Bader charges", "method": {"name": "r²SCAN, with Bader's analysis of the density", "program": "our DFT code", "known_error": "In our tests on over 100 crystals, our DFT code's and VASP's mean charges of an element differed by 0.01 e in the median, and by about 0.3 e at most, in perchlorates, where our DFT code's match a calculation with all the electrons."}, "notes": ["A Bader charge is not an oxidation state: in a salt it's usually smaller, and in an alloy it also counts how the atoms share the space.", "Our own script averages the atoms' charges, and gives any maximum of the density on a bond between two like atoms of a non-metal or metalloid to those atoms.", "The values leave out spin–orbit coupling.", "The remaining notes are on the crystal's structure and ground state.", "Without spin–orbit coupling, the gap in r²SCAN of a halide of Tl or Pb is typically about 10% too narrow.", "With spin–orbit coupling a gap in r²SCAN is usually too narrow, so it needn't be nearer the real one than the gap without."], "structure": {"cell": {"a": 15.795, "b": 3.638, "c": 7.358, "beta": 103.22}, "sites": [["K", "2a", 0, 0, 0], ["K", "4i", 0.3358, 0, 0.6712], ["Na", "4i", 0.3275, 0, 0.1541], ["Tl", "2c", 0, 0, 0.5], ["F", "4i", 0.1728, 0, 0.6099], ["F", "4i", 0.1749, 0, 0.0699], ["F", "4i", 0.4839, 0, 0.2274]], "relaxed_in": "r²SCAN", "starting_structure": "a calculated one from the Alexandria database"}, "values": {"mean_charges_e": {"K": 0.87, "Na": 0.9, "Tl": 0.81, "F": -0.87}, "mean_basin_volumes_Å3": {"K": 18.7, "Na": 9.0, "Tl": 26.5, "F": 17.5}}, "ground_state": {"method": "r²SCAN", "program": "our DFT code", "energy_above_hull_meV_per_atom": 61, "magnetic_order": "none"}, "run_times": {"this_property": ["Our DFT code, r²SCAN single point with Bader charges (12 atoms, 200 k-points): 34 s on 4 vCPUs (Intel Xeon)."]}}